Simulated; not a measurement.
{"formula": "ScAsS", "space_group": "Pnma", "property": "surface energy and band edges", "of": {"face": "(0 0 1)", "termination": "Sc, with S at 0.12 Å beneath it as cut"}, "method": {"name": "r²SCAN on a slab, with HSE06 for the band edges that are marked so", "program": "dft", "known_error": "In our tests on ten faces, ionisation energies were on average 0.4 eV off in HSE06 and 0.8 in r²SCAN, and up to 1.1 and 1.7 too low (MgO), and seven faces' affinities 0.3 and 0.4 eV off on average, and up to 0.9 and 1.2; the surface energy is untested."}, "notes": ["The cut breaks 17.2 Sc–S (2.60 Å) and 8.6 Sc–As (2.99 Å) bonds per nm², for the two new faces together.", "The slab is bare and stoichiometric. A learned potential (PET-OMat) chose its cut and starting positions, from which r²SCAN relaxed it, with its middle held. A reconstruction may have been missed."], "caution": "Some of these results are doubtful; see the notes after them.", "structure": {"cell": {"a": 6.618, "b": 3.506, "c": 10.214}, "sites": [["Sc", "4c", 0.2409, 0.25, 0.1898], ["As", "4c", 0.38, 0.25, 0.468], ["S", "4c", 0.4657, 0.25, 0.8218]], "relaxed_in": "r²SCAN", "starting_structure": "a calculated one from the Alexandria database", "slab": {"atoms": 36, "thickness_A": 30.6, "surface_cell": {"a": 3.51, "b": 6.62, "gamma": 90.0}}}, "values": {"surface_energy_J_per_m2": 0.82, "ionisation_energy_eV": 5.93, "electron_affinity_eV": 5.74, "ionisation_energy_hse06_eV": 6.16, "electron_affinity_hse06_eV": 5.69, "gap_at_face_eV": 0.19, "tensile_surface_stress_averaged_over_directions_N_per_m": -2.5, "outer_atoms_move_out_from_slab_middle_A": {"Sc": -1.22}}, "ground_state": {"method": "r²SCAN", "program": "dft", "energy_above_hull_meV_per_atom": 111, "magnetic_order": "none"}, "notes_on_the_results": {"notes": ["Relaxing forms new Sc–S bonds of 2.64 Å in place of severed ones.", "It moves Sc atoms by up to 1.5 Å, so the values are of a face that has rearranged, and may no longer end as it was cut.", "Another cut of this face, which the learned potential puts about as low or lower, wasn't calculated to the end or failed a check.", "The remaining notes are on the crystal's structure and ground state.", "In r²SCAN, a gap as narrow as this crystal's is often half the real one, or less."]}, "run_times": {"this_property": ["The learned potential PET-OMat, first guess at the structure, which DFT may not use (12 atoms): 9 s on 4 vCPUs (AMD EPYC).", "The learned potential PET-OMat, screening and relaxations of candidate slabs, 3 runs (at most 128 atoms): from 66 s (1 face) to 4.0 min (14 faces) on 16 vCPUs, summing to 7.1 min.", "r²SCAN single point, 14 runs: from 10 s (24 atoms, 24 k-points, cell with vacuum) to 5.0 min (60 atoms, 64 k-points, cell with vacuum) on 16 vCPUs, summing to 19 min.", "r²SCAN single point, 6 runs: from 9 s (12 atoms, 160 k-points) to 69 s (24 atoms, 10 k-points, cell with vacuum) on 4 vCPUs, summing to 4.1 min.", "r²SCAN relaxation in a fixed cell, 7 runs (cell with vacuum): from 13 s (24 atoms, 28 k-points, 5 steps) to 95 s (60 atoms, 33 k-points, 6 steps) on 16 vCPUs, summing to 4.4 min.", "r²SCAN single point with band energies, 2 runs (36 atoms, cell with vacuum): 32 s (24 k-points, bands at 23 k-points) and 50 s (40 k-points, bands at 28 k-points) on 16 vCPUs (AMD EPYC).", "r²SCAN single point with band energies (12 atoms, 72 k-points, bands at 1 k-point): 6 s on 4 vCPUs (AMD EPYC).", "HSE06 single point with band energies, 2 runs (12 atoms, 72 k-points): 29 s (bands at 4 k-points) and 38 s (bands at 1 k-point) on 16 vCPUs.", "HSE06 single point, 3 runs (cell with vacuum): from 29 s (24 atoms, 15 k-points) to 1.9 min (36 atoms, 12 k-points) on 16 vCPUs (AMD EPYC), summing to 3.1 min.", "Together these used 9.9 vCPU-hours.", "These runs were for 6 cuts of its faces together."]}}